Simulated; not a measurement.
{"formula": "MgCdSe2", "space_group": "Cm", "property": "phonon spectrum", "method": {"name": "harmonic phonons by finite displacements in r²SCAN+rVV10", "program": "The DFT code for the forces and phonopy 4.13 for the interpolation, with our own scripts for the force constants and sums", "known_error": "In our tests of r²SCAN on insulators without moments, the highest optical frequency at Γ, without any longitudinal shift, was typically 1.3% from the measured one (91 crystals) and the entropy at 298 K 1.2% (62), with nine in ten within about 6 and 4%, but one soft polar mode was 30% too low."}, "notes": ["The force constants are from frozen waves at 6 distinct wavevectors, on a superlattice that is at least 8 Å across.", "The LO–TO splitting is from Born charges and ε∞ found by perturbation theory with r²SCAN.", "The optical frequencies at Γ are without the shift of the longitudinal modes.", "The sums over the modes are given whether or not the crystal survives to each temperature, and leave out anharmonicity and thermal expansion.", "An instability between the calculated wavevectors could be missed, as could a weak one to a uniform strain.", "The Debye temperature is that of a Debye spectrum with the same mean frequency, and can lie far from the usual one, which rests on the sound waves.", "The dispersion's lines are in the reciprocal axes of the conventional cell, and run from Γ up to the wave that doubles the primitive cell. A point with * is interpolated, which is least sure for the lowest branches, and can make a real mode imaginary. At ζ = 0 the longitudinal modes have their shift for that direction. On a superlattice under 10 Å across, a low mode with * can be off by half or more, as one was in our test of HfVGe. Here the interpolation may well make the lowest modes too soft.", "Wavevectors q are in the reciprocal axes of the conventional cell.", "The remaining notes are on the crystal's structure and ground state.", "The gap in r²SCAN+rVV10 is typically 20 to 30% too narrow, by our tests."], "caution": "Some of these results are doubtful; see the notes after them.", "structure": {"cell": {"a": 14.108, "b": 4.259, "c": 7.348, "beta": 100.14}, "sites": [["Mg", "2a", 0, 0, 0], ["Mg", "2a", 0.2521, 0, 0.752], ["Cd", "2a", 0.5024, 0, 0.5028], ["Cd", "2a", 0.7501, 0, 0.2446], ["Se", "2a", 0.068, 0, 0.6984], ["Se", "2a", 0.312, 0, 0.4428], ["Se", "2a", 0.5593, 0, 0.1789], ["Se", "2a", 0.8154, 0, 0.9283]], "relaxed_in": "r²SCAN+rVV10", "starting_structure": "a calculated one from the Alexandria database"}, "values": {"has_imaginary_modes": false, "highest_frequency_cm-1": 320, "optical_frequencies_at_gamma_cm-1": [36, 40, 55, 63, 70, 76, 136, 146, 161, 172, 173, 176, 177, 180, 187, 275, 279, 282, 283, 287, 297], "highest_longitudinal_frequency_at_gamma_cm-1": 320, "frequencies_at_zone_boundary_cm-1": {"q = (1, 0, 0)": [30, 31, 31, 32, 42, 48, 57, 63, 102, 104, 151, 167, 171, 174, 177, 181, 186, 187, 275, 282, 282, 284, 307, 312], "q = (1, 0, 1/2)": [33, 38, 47, 50, 51, 62, 66, 68, 106, 116, 130, 140, 171, 176, 180, 182, 189, 192, 274, 281, 281, 288, 303, 310], "q = (0, 0, 1/2)": [34, 36, 39, 46, 53, 65, 70, 74, 88, 103, 143, 158, 171, 174, 176, 180, 186, 196, 274, 278, 281, 286, 296, 319], "q = (1/2, 1/2, 1/2)": [38, 39, 43, 52, 56, 62, 82, 86, 138, 146, 156, 173, 174, 176, 179, 183, 186, 187, 269, 274, 280, 288, 296, 300], "q = (1/2, 1/2, 0)": [43, 49, 56, 61, 69, 74, 88, 90, 128, 146, 153, 160, 170, 174, 178, 182, 191, 192, 271, 276, 278, 284, 292, 296]}, "dispersion_cm-1": {"(ζ, 0, 0)": {"ζ = 0": [0, 0, 0, 36, 40, 55, 63, 70, 78, 136, 147, 161, 172, 174, 176, 177, 187, 194, 275, 280, 282, 283, 297, 318], "ζ = 1/4*": [10, 10, 27, 36, 39, 53, 63, 67, 76, 136, 149, 159, 172, 173, 176, 178, 187, 193, 275, 281, 282, 283, 298, 318], "ζ = 1/2*": [19, 19, 35, 37, 49, 51, 59, 64, 72, 133, 149, 160, 172, 173, 177, 179, 188, 191, 275, 281, 282, 283, 301, 316], "ζ = 3/4*": [26, 26, 33, 35, 46, 48, 58, 63, 83, 120, 150, 165, 171, 173, 177, 180, 186, 189, 275, 282, 282, 283, 305, 313], "ζ = 1": [30, 31, 31, 32, 42, 48, 57, 63, 102, 104, 151, 167, 171, 174, 177, 181, 186, 187, 275, 282, 282, 284, 307, 312]}, "(0, ζ, 0)": {"ζ = 0": [0, 0, 0, 36, 40, 56, 63, 70, 76, 136, 146, 161, 173, 176, 177, 180, 187, 189, 277, 279, 283, 287, 297, 312], "ζ = 1/4*": [29, 36, 47, 57, 60, 70, 76, 95, 97, 139, 149, 158, 171, 173, 177, 182, 187, 193, 273, 276, 282, 286, 289, 307], "ζ = 1/2*": [41, 46, 54, 61, 71, 79, 87, 89, 128, 149, 150, 164, 165, 175, 178, 182, 192, 192, 271, 276, 278, 284, 293, 295], "ζ = 3/4*": [33, 37, 48, 52, 57, 65, 84, 89, 114, 117, 150, 160, 171, 173, 180, 182, 189, 189, 272, 277, 283, 285, 300, 303], "ζ = 1": [30, 31, 31, 32, 42, 48, 57, 63, 102, 104, 151, 167, 171, 174, 177, 181, 186, 187, 275, 282, 282, 284, 307, 312]}, "(0, 0, ζ)": {"ζ = 0": [0, 0, 0, 36, 40, 55, 63, 71, 76, 139, 146, 161, 172, 175, 176, 179, 186, 189, 275, 279, 282, 287, 296, 320], "ζ = 1/8*": [9, 12, 24, 37, 44, 55, 63, 68, 79, 133, 148, 161, 172, 175, 176, 179, 186, 190, 275, 279, 281, 287, 296, 320], "ζ = 1/4*": [20, 22, 38, 45, 54, 54, 64, 64, 82, 123, 147, 160, 172, 173, 176, 181, 185, 193, 275, 279, 281, 286, 296, 319], "ζ = 3/8*": [30, 31, 39, 50, 54, 65, 65, 68, 85, 111, 144, 159, 171, 173, 176, 181, 185, 195, 274, 279, 281, 286, 296, 319], "ζ = 1/2": [34, 36, 39, 46, 53, 65, 70, 74, 88, 103, 143, 158, 171, 174, 176, 180, 186, 196, 274, 278, 281, 286, 296, 319]}}, "density_of_states": {"bin_width_cm-1": 20, "percent_of_modes": [1, 6, 13, 10, 5, 2, 4, 7, 14, 13, 0, 0, 0, 8, 13, 4]}, "mean_frequency_cm-1": 158, "mean_frequency_by_element_cm-1": {"Mg": 250, "Cd": 100, "Se": 142}, "debye_temperature_of_the_mean_frequency_K": 304, "widest_gap_cm-1": 73, "branch_groups": [{"branches": 18, "range_cm-1": [0, 196], "kinetic_energy_percent": {"Se": 61, "Cd": 33}}, {"branches": 6, "range_cm-1": [269, 320], "kinetic_energy_percent": {"Mg": 82, "Se": 18}}], "zero_point_energy_meV_per_atom": 29.4, "vibrational_free_energy_meV_per_atom": {"50 K": 28, "100 K": 22, "200 K": -1, "298 K": -35, "600 K": -182, "1000 K": -437}, "vibrational_entropy_J_per_K_mol_atoms": {"50 K": 6.5, "100 K": 15.2, "200 K": 28.7, "298 K": 37.8, "600 K": 54.6, "1000 K": 67.2}, "isochoric_heat_capacity_J_per_K_mol_atoms": {"50 K": 9.1, "100 K": 16.3, "200 K": 21.9, "298 K": 23.4, "600 K": 24.6, "1000 K": 24.8}, "isochoric_specific_heat_at_298_K_J_per_g_K": 0.318, "mean_on_site_force_constant_N_per_m": {"Mg": 99, "Cd": 91, "Se": 116}, "rms_displacement_along_one_axis_at_298_K_Å": null, "rms_displacement_along_one_axis_at_0_K_Å": null, "rms_displacement_by_axis_at_298_K_Å": null}, "ground_state": {"method": "r²SCAN+rVV10", "program": "dft", "energy_above_hull_meV_per_atom": 13, "magnetic_order": "none"}, "notes_on_the_results": {"notes": ["No mode is imaginary at the wavevectors that were calculated. Between them the interpolation dips to 8i cm⁻¹ in a few modes, which is probably its own error. Calculated directly at q = (1/8, 1/8, 1/8), where it gave 7i, the lowest mode is 19 cm⁻¹.", "The zone's boundary is listed only where a wave doubles the cell. The softest mode there has 60% of its kinetic energy on Cd and 39% on Se, and moves the atoms mostly along b. Cd moves furthest.", "The displacements are unsettled and may be far off, and the sums at 50 to 200 K are less sure than the rest, since they rest on the longest waves, which the interpolation makes too soft."]}, "run_times": {"this_property": ["r²SCAN+rVV10 single point, 155 runs: from 9 s (8 atoms, 128 k-points) to 1.8 min (64 atoms, 18 k-points) on 16 vCPUs (AMD EPYC), summing to 71 min.", "r²SCAN+rVV10 single point (8 atoms, 144 k-points): 57 s on 4 vCPUs (AMD EPYC).", "r²SCAN DFPT permittivity and Born charges with their ground state (8 atoms, 80 k-points, 360-point k-mesh for the density and further k-points of its own for the field's response): 80 s on 16 vCPUs (AMD EPYC).", "phonopy, phonon spectrum and thermal properties from given force constants (8 atoms): 4 s on 4 vCPUs (AMD EPYC).", "phonopy, phonon density of states from given force constants (8 atoms): 3 s on 4 vCPUs (AMD EPYC).", "phonopy, phonon dispersion from given force constants (8 atoms): 2 s on 4 vCPUs (AMD EPYC).", "Together these used 19 vCPU-hours."]}}